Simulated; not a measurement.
{"formula": "Hf6FeIn2", "space_group": "P-62m", "property": "magnetocrystalline anisotropy and orbital moments", "method": {"name": "r²SCAN with spin–orbit coupling, in the projected form, by second variation, summed by tetrahedra", "program": "dft", "known_error": "On 20 ferromagnetic metals in our tests, given their measured structures and orders, it had the measured easy direction for 16 and the anisotropy constant within a factor of two for 10, but another order can reverse its sign. r²SCAN has no unique form for spins that can tilt. On 60 random magnets with small cells, in the DFT code but with smearing, older PAW data and coarser k-meshes, the spin–orbit part in its multicollinear form, which we trust less, differed from the projected form's by a median of 21%, and had the other sign for 6. In the projected form, second variation came within 10% of self-consistent runs for 56 of the 58 of those that had both."}, "notes": ["With so heavy an element, second variation can be a third off a self-consistent result.", "The anisotropy is for 0 K, and includes the dipolar energy. We haven't tested the orbital moments against measurements.", "An element's sites are numbered as they come in the structure.", "The remaining notes are on the crystal's structure and ground state.", "r²SCAN puts the magnetic metals Cr, Fe and Co too low in energy beside many of their compounds, so one that has been made can seem unstable, most of all where that element is among its competing phases.", "r²SCAN can give a metal moments that are too large, or that the real one lacks, and can choose the wrong order."], "structure": {"cell": {"a": 8.038, "c": 3.354}, "sites": [["Hf", "3f", 0.3794, 0, 0], ["Hf", "3g", 0.7569, 0, 0.5], ["Fe", "1a", 0, 0, 0], ["In", "2d", "1/3", "2/3", 0.5]], "relaxed_in": "r²SCAN", "starting_structure": "a calculated one from the Alexandria database"}, "values": {"anisotropy_constant_MJ_per_m3": 0.56, "anisotropy_energy_meV_per_magnetic_atom": 0.66, "easy_axis": "c", "hard_axis": "a", "direction_is_clear_of_the_k_point_error": true, "orbital_moments_μB": {"spins along c": {"Hf1": -0.009, "Hf2": -0.012, "Fe": 0.026}, "spins along [120]": {"Hf1": 0.001, "Hf2": -0.015, "Fe": 0.028}}}, "ground_state": {"method": "r²SCAN", "program": "dft", "energy_above_hull_meV_per_atom": 16, "magnetic_order": "antiferromagnetic"}, "notes_on_the_results": {"notes": ["In the calculated order, spins are parallel out to 6.71 Å, and opposed in 2/3 of the Fe–Fe pairs at 8.04 Å and in 2/3 at 8.71 Å. The real crystal's pattern can be another.", "Spin–orbit coupling is added to the collinear state by second variation. In r²SCAN the spin moments within atomic spheres are Hf2 ±0.09, Fe ±1.40 μB.", "The easiest direction is c. Spins along [120] cost 0.66 meV per magnetic atom more, and along a, the hardest, 0.98. The barrier between the first two is K = 0.56 MJ/m³, to within about 0.07 from the k-points and how they are summed. The order has less symmetry than the crystal, and this is for the domain whose spins are reversed by the shortest step along [110] and kept by that along a.", "In meV per magnetic atom, the energy along [120] less that along c is made of +0.65 from spin–orbit coupling in second variation with smearing, +0.00 from removing the smearing and +0.01 from the dipolar fields between the atoms (without a sample's shape). Half the change in each element's spin–orbit energy is Hf +0.72, Fe +0.05, In +0.03. That splits what two elements cause together equally between them, and would add up to the first part if second order were exact.", "Orbital moments are means over a site's atoms, projected on orthogonalised (Löwdin) atomic orbitals, in second variation, and positive where parallel to the atom's spin.", "The dipolar part is summed over the spin density of the run without spin–orbit coupling. It leaves out each atom's field on itself, taking an atom to be all the points that lie nearest to it.", "In its projected form, r²SCAN sees the spin density only along the direction that is being tested, so a tilt of the spins away from that direction has no exchange field.", "The finest k-mesh has 960 points. The directions' energies are summed on it by tetrahedra, which have no smearing but converge more slowly with the k-mesh. The density, the spin and orbital moments and the elements' shares have a Gaussian smearing of 0.1 eV. The PAW data and the cutoff, of 561 eV, are the defaults of the DFT code."]}, "run_times": {"this_property": ["r²SCAN single point (18 atoms, 120 k-points, spin-polarised): 96 s on 16 vCPUs (Intel Xeon).", "NumPy and SciPy, dipolar sum over the spin density: 8 s on 16 vCPUs (Intel Xeon).", "r²SCAN single point with force-theorem magnetic anisotropy, continued from the converged state (18 atoms, 120 k-points, 960-point k-mesh for the non-self-consistent bands, spin-polarised): 11 min on 16 vCPUs (Intel Xeon).", "Together these used 3.4 vCPU-hours."]}}